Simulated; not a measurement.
{"formula": "Hf2TiS6", "space_group": "C2/m", "property": "point defect", "of": {"defect": "interstitial S"}, "method": {"name": "r²SCAN+rVV10 supercell at one k-point, searched from several starting structures in PBEsol, corrected for its size, and set against HSE06's band edges", "program": "VASP 6.6.1, with our DFT code for the band edges and the permittivity, and pydefect 0.10.1 for the correction"}, "notes": ["Charges from +4 to −2 were calculated, in a supercell of 54 atoms whose images lie 10.7 Å apart. There, at one mean-value k-point, away from Γ, VASP relaxed 23 defect structures with PBEsol, and then, with r²SCAN+rVV10, the best at each charge that the defect held. A relaxation stops, often at its first step in the second functional, once it is predicted to gain under 4 meV more in the first or 8 meV in the second, and that gain is counted. One that runs out of steps may have up to 50 meV left. The size correction (after Kumagai and Oba) uses a static permittivity of 6 to over 200 by axis.", "Only its likeliest places were calculated, so a lower one may have been missed. Only the nearest neighbours are listed, so longer bonds may be left out."], "caution": "Some of these results are doubtful; see the notes after them.", "values": {"host_band_gap_eV": 1.31, "stable_charges": null, "transition_levels": [{"charges": "+4/+2", "above_valence_band_eV": null, "below_conduction_band_eV": null}], "formation_energy_with_fermi_level_at_valence_band_top_eV": {"+4": -2.09, "+3": -0.89, "+2": null}, "formation_energy_with_fermi_level_in_mid_gap_eV": 0.53, "growth_for_these_energies": {"favours_the_defect": "most", "chemical_potentials_from_elements_at_0_K_eV": {"S": -0.15}, "in_equilibrium_with": ["the phases into which the crystal would decompose, in its place", "solid HfS₂ from the Materials Project", "solid HfS₃ from the Materials Project"]}, "opposite_growth": {"chemical_potentials_from_elements_at_0_K_eV": {"S": -0.72}, "in_equilibrium_with": ["the phases into which the crystal would decompose, in its place", "solid TiS₂ from the Materials Project", "solid Ti₁₃S₂₄ from the Materials Project"], "adds_to_formation_energy_eV": 0.57}}, "structure": {"cell": {"a": 13.21, "b": 3.564, "c": 8.495, "beta": 105.65}, "sites": [["Hf", "4i", 0.3342, 0, 0.6719], ["Ti", "2a", 0, 0, 0], ["S", "4i", 0.0262, 0, 0.2949], ["S", "4i", 0.306, 0, 0.3623], ["S", "4i", 0.3689, 0, 0.9778]], "relaxed_in": "r²SCAN+rVV10", "starting_structure": "a calculated one from the Alexandria database"}, "ground_state": {"method": "r²SCAN+rVV10", "program": "our DFT code", "energy_above_hull_meV_per_atom": 14, "magnetic_order": "none"}, "notes_on_the_results": {"notes": ["Aligned by the mean electrostatic potential, HSE06's valence-band top lies 0.28 eV below r²SCAN+rVV10's, and its conduction-band bottom 0.31 eV above r²SCAN+rVV10's, whose gap is 0.71 eV with the supercell's settings. These values leave out spin–orbit coupling, which hardly changes the ground state's gap. Unless it is said below, a deep level stays put while those edges move, so its depth changes by that edge's shift.", "The level (+4/+2) isn't given: a further electron may well be held like the one before it, but this method can't show how deeply.", "At a charge of 0, it has 1 S at 2.06 Å and 1 Ti at 2.41 Å, and one S atom has moved 1.1 Å away from it. At a charge of +4, it has 3 S at 2.06 to 2.24 Å.", "These energies put the crystal 14 meV per atom above its competing phases of other formulas, which is within the functional's error, so it is taken as level with them, which narrows the chemical potentials' range or fixes them. From its element at 0 K, whatever else that would form, it costs 0.15 eV less.", "At a charge of +4 and +2 at least one starting structure didn't settle, or rearranged the whole cell, and is left out. The search stops at a charge of +4, though the defect has more electrons to lose. So a level may be missing, and the formation energy too high where the Fermi level is low. Not every starting structure settled in the search for a distortion that traps an electron at a charge of +4, so a lower state at a charge of +3 may have been missed.", "These further numbers aren't settled. By r²SCAN+rVV10's own states, at +4, +3, +2, +1, 0 and −2, (+4/0) lies 0.51 eV below the conduction-band bottom, and (+3/+2) lies 0.28 eV inside the conduction band.", "Whether a charge more negative than +2 is stable isn't known, since that turns on an energy that this method can't give.", "These numbers aren't settled, and are only for information. The charges that came out stable are +4 and 0. With the Fermi level at the valence-band top, the formation energy came out at 0.38 eV or less at a charge of +2, 0.96 eV at +1, 1.09 eV at 0 and 4.97 eV at −2. A bound isn't a run's energy, but that of the next charge with a weakly bound carrier added. Counted from the valence-band top, the runs put the level (+4/0) at 0.80 eV.", "With the Fermi level less than 0.52 eV above the valence-band top its energy is below zero, so it would form until it had pushed the Fermi level back.", "The remaining notes are on the crystal's structure and ground state.", "At its size, the gap in r²SCAN+rVV10 is typically 20 to 40% too narrow, by our tests, and can be under half the real one."], "on_the_method": {"known_error": "This sort of defect wasn't checked systematically, but donors' levels deeper than 0.1 eV were 0.4 eV from measured ones on average, and anion vacancies' 0.6 eV; formation energies were 0.5 eV off for Schottky and Frenkel pairs, nearly all in halides, and a like calculation of neutral oxygen vacancies was 0.8 eV off."}}, "run_times": {"this_property": ["Our DFT code, r²SCAN single point, 2 runs (9 atoms): 7 s (60 k-points) and 16 s (225 k-points) on 4 vCPUs (AMD EPYC).", "Our DFT code, r²SCAN single point with band energies (9 atoms, 120 k-points, bands at 206 k-points): 10 s on 16 vCPUs (AMD EPYC).", "Our DFT code, r²SCAN single point with band energies (9 atoms, 120 k-points, bands at 52 k-points): 15 s on 4 vCPUs (AMD EPYC).", "Our DFT code, HSE06 single point with band energies (9 atoms, 96 k-points, bands at 8 k-points): 60 min on 16 vCPUs (AMD EPYC).", "Our DFT code, r²SCAN single point with band energies (9 atoms, 135 k-points, bands at 4 k-points): 9 s on 4 vCPUs (AMD EPYC).", "Our DFT code, r²SCAN DFPT Γ-point phonons, permittivity and Born charges with their ground state (9 atoms, 225 k-points, further k-points of its own for the field's response): 67 s on 16 vCPUs (AMD EPYC).", "Our DFT code, r²SCAN DFPT Γ-point phonons with their ground state (9 atoms, 960 k-points): 1.7 min on 16 vCPUs (AMD EPYC).", "pydefect, finite-size charge corrections, 31 runs: 2 to 4 s each on 4 vCPUs, summing to 80 s.", "Its runs, timed or not, include those on the perfect crystal, and any on an element, but not those behind its hull of competing phases."]}}